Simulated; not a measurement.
{"formula": "Mg0.886Zn0.114Te", "space_group": "P6_3mc", "property": "random alloy", "of": {"alloy": "Mg1-xZnxTe", "x": 0.114}, "method": {"name": "r²SCAN+rVV10 on a special quasirandom cell of 88 atoms, at 0 K and without the entropy of mixing; the gap is HSE06's without spin–orbit coupling, self-consistent on one k-point, plus what a dense mesh adds in the end members, and with degenerate band edges averaged", "program": "The DFT code, and icet 4.0 for the arrangement", "known_error": "In our tests on 14 alloys of tetrahedral semiconductors, the gap (with spin–orbit coupling, where that was calculated) was on average 0.2 eV narrower than the measured one (mostly at low temperature); outside the nitrides the bowing was on average 0.1 eV off, and usually too small; and six alloys' interaction parameters lay on average 0.03 eV from those fitted to phase diagrams, usually above."}, "notes": ["The gap with spin–orbit coupling is HSE06's, less the 0.26 eV that the coupling takes from the end members' gaps in r²SCAN+rVV10, in proportion.", "The distances are means over each shared site's 4 nearest atoms.", "The formation energy is relative to hcp Mg, hcp Zn and trigonal Te.", "Our list of phases has no other structure of this formula, so none was compared."], "values": {"band_gap_eV": 3.17, "band_gap_with_spin_orbit_eV": 2.91, "gap_type": "direct", "valence_top_at": "Γ", "conduction_bottom_at": "Γ", "bowing_at_this_x_eV": 0.86, "end_members_gaps_in_this_structure_eV": {"MgTe": 3.38, "ZnTe": 2.35}, "mixing_energy_meV_per_atom": 6.1, "interaction_parameter_eV_per_shared_site": 0.121, "formation_energy_eV_per_atom": -0.966, "density_g_per_cm3": 3.97, "volume_Å3_per_atom": 32.78, "volume_above_vegards_law_percent": 0.0, "mean_nearest_neighbour_distances_Å": {"Mg–Te": 2.79, "Zn–Te": 2.66}}, "structure": {"cell": {"a": 4.527, "c": 7.388}, "sites": [[{"Mg": 0.886, "Zn": 0.114}, "2b", "1/3", "2/3", 0], ["Te", "2b", "1/3", "2/3", 0.3757]], "relaxed_in": "r²SCAN+rVV10", "starting_structure": "one between the relaxed MgTe and ZnTe, both begun in the structure of MgTe, which is a measured one from the Crystallography Open Database"}, "ground_state": {"method": "r²SCAN+rVV10", "program": "dft", "energy_above_hull_meV_per_atom": 6}, "notes_on_the_results": {"notes": ["The structure is the supercell's average, in MgTe's symmetry, and the atoms lie up to 0.17 Å from its sites. A learned potential took the relaxation's first steps, and DFT finished it."]}, "run_times": {"this_property": ["r²SCAN+rVV10 single point, 7 runs (4 atoms): from 4 s (75 k-points) to 11 s (176 k-points) on 4 vCPUs, summing to 51 s.", "r²SCAN+rVV10 relaxation, 2 runs (4 atoms): 7 s (75 k-points, 4 steps) and 8 s (108 k-points, 5 steps) on 4 vCPUs (AMD EPYC).", "r²SCAN+rVV10 relaxation (88 atoms, 2×2×2 k-mesh, 4 steps): 2.5 min on 16 vCPUs (AMD EPYC).", "r²SCAN+rVV10 single point with band energies, 6 runs (4 atoms): from 4 s (75 k-points, bands at 3 k-points) to 14 s (75 k-points, bands at 60 k-points) on 4 vCPUs, summing to 46 s.", "r²SCAN+rVV10 single point with band energies (88 atoms, 1 k-point, bands at 1 k-point): 31 s on 16 vCPUs (AMD EPYC).", "r²SCAN+rVV10+SOC single point with band energies, 3 runs (4 atoms): from 8 s (75 k-points, bands at 9 k-points) to 11 s (22 k-points, bands at 4 k-points) on 4 vCPUs, summing to 28 s.", "r²SCAN+rVV10+SOC single point with band energies (4 atoms, 75 k-points, with a search for the band edges over many further k-points): 5 s on 16 vCPUs (AMD EPYC).", "The learned potential PET-MAD, first guess at the structure, which DFT may not use (4 atoms): 12 s on 4 vCPUs (AMD EPYC).", "The learned potential PET-MAD, relaxations of the shaken end members, with the choice of their supercell (88 atoms): 53 s on 4 vCPUs (AMD EPYC).", "HSE06 single point with band energies, 4 runs (4 atoms, bands at 4 k-points): from 11 s (48 k-points) to 20 s (22 k-points) on 16 vCPUs (AMD EPYC), summing to 69 s.", "icet and the learned potential PET-MAD, search for a special quasirandom structure, and its relaxation to start DFT from (88 atoms): 39 s on 4 vCPUs (AMD EPYC).", "HSE06 single point with unfolded bands (88 atoms, 1 k-point, bands at 1 k-point): 15 min on 32 vCPUs (AMD EPYC).", "Together these used 9.3 vCPU-hours.", "Of these, the runs added for a random alloy's supercell (methods run: r²SCAN+rVV10, a learned potential, HSE06, r²SCAN+rVV10+SOC) used 9.2 vCPU-hours.", "A calculation may also rest on runs that weren't added for it.", "Its runs, timed or not, include those on its pure end members."]}}